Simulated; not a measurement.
{"formula": "Al5Sb3Te3", "space_group": "Pmm2", "property": "a calculation that gave no result", "of": {"calculation": "a switching path"}, "method": {"name": "a switching path, for the crystal as relaxed in r²SCAN+rVV10", "program": "The DFT code for the ground state"}, "notes": ["The remaining notes are on the crystal's structure and ground state.", "Without spin–orbit coupling, a narrow gap in r²SCAN+rVV10 of a compound of Sb, Te, Hg or Tl can be too wide as well as too narrow."], "structure": {"cell": {"a": 4.283, "b": 12.847, "c": 6.114}, "sites": [["Al", "1a", 0, 0, 0], ["Al", "2g", 0, 0.342, 0.0114], ["Al", "2h", 0.5, 0.1699, 0.5034], ["Sb", "1c", 0.5, 0, 0.2555], ["Sb", "2g", 0, 0.1724, 0.7588], ["Te", "1b", 0, 0.5, 0.757], ["Te", "2h", 0.5, 0.3457, 0.2786]], "relaxed_in": "r²SCAN+rVV10", "starting_structure": "a calculated one from the Alexandria database"}, "ground_state": {"method": "r²SCAN+rVV10", "program": "dft", "energy_above_hull_meV_per_atom": 7, "magnetic_order": "none"}, "notes_on_the_results": {"notes": ["The polarisation would be the change from a reference, a non-polar structure halfway to the reversed crystal, and each one that DFT was given couldn't be relaxed, or changed too far as it relaxed. The search found only far references, which take a large shear, or a shift of over 1.2 Å for some atom or 0.56 Å as a root mean square. A real crystal may well not switch by so long a route. Of three far references that were found, DFT was given only the one that a learned potential, PET-OMat, chose after relaxing each itself. No value here is the potential's."]}, "run_times": {"this_calculation": ["The learned potential PET-OMat, screening of polarisation-switching paths (11 atoms, 3 paths): 13 s on 4 vCPUs (Intel Xeon).", "r²SCAN+rVV10 relaxation, 4 runs (11 atoms): from 19 s (30 k-points, 21 steps) to 44 s (144 k-points, 17 steps) on 16 vCPUs (AMD EPYC), summing to 1.8 min.", "Together these used 30 vCPU-minutes."]}}